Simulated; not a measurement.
{"formula": "HoCo2Si2", "space_group": "I4/mmm", "property": "phonon-limited electrical resistivity", "method": {"name": "Harmonic phonons and their coupling to the electrons by linear response in r²SCAN, without spin–orbit coupling, and then the Boltzmann equation, whose result our own script scales to the converged plasma energy", "program": "our DFT code", "known_error": "In our tests it gave 0.35 to 1.6 times the measured resistivities of 37 compounds, and typically 0.85 times, but no crystal in those tests has 4f moments."}, "notes": ["The mesh of phonons stands for a supercell 12 Å wide. The electrons' smearing of 0.4 eV, with which the phonons were calculated, can hide a weak charge-density wave. For the sums over the Fermi surface, the phonons and their coupling were interpolated onto a much denser mesh.", "The resistivity that is given without an axis is the inverse of the conductivity's mean over directions, the mean free path is a mean too, and the plasma energy a root mean square.", "Spin fluctuations are left out, and if they are strong here they would add to the resistivity. The 4f moments of Ho, which would scatter the carriers too, are left out.", "In our tests on 20 superconductors, λ in r²SCAN was typically 1.5 times the value inferred from experiment.", "The remaining notes are on the crystal's structure and ground state.", "Ho is calculated as trivalent, with its 4f electrons held in the core, so their moment and levels are left out. Its PAW file is pslibrary's, regenerated with an added f projector that was set by agreement with VASP."], "structure": {"cell": {"a": 3.836, "c": 9.68}, "sites": [["Ho", "2a", 0, 0, 0], ["Co", "4d", 0, 0.5, 0.25], ["Si", "4e", 0, 0, 0.3713]], "relaxed_in": "r²SCAN", "starting_structure": "a calculated one from the Materials Project"}, "values": {"resistivity_300K_microohm_cm": 13, "resistivity_by_axis_300K_microohm_cm": {"a": 17, "c": 8.3}, "resistivity_rise_300K_percent_per_K": 0.4, "resistivity_77K_microohm_cm": 1.5, "resistivity_of_8nm_wire_along_best_of_three_axes_300K_microohm_cm": 18, "current_weighted_mean_free_path_300K_nm": 13, "drude_lifetime_300K_fs": 23, "electronic_thermal_conductivity_by_wiedemann_franz_300K_W_per_m_K": 58, "plasma_energy_eV": 4.1, "plasma_energy_by_axis_eV": {"a": 3.5, "c": 5.1}, "root_mean_square_fermi_speed_1e6_m_per_s": 0.47, "states_of_both_spins_at_fermi_level_per_eV_per_atom": 0.41, "electron_phonon_coupling_lambda": 0.18, "transport_electron_phonon_coupling": 0.2, "phonon_energy_below_which_half_of_the_transport_coupling_lies_meV": 23, "phonon_energy_below_which_half_of_the_resistivity_at_77K_lies_meV": 14}, "ground_state": {"method": "r²SCAN", "program": "our DFT code", "energy_above_hull_meV_per_atom": 0, "magnetic_order_without_4f_moments": "none"}, "notes_on_the_results": {"notes": ["In μΩ cm, the resistivity is 1207 times the transport coupling, λ_tr, over the square of the plasma energy in eV, times 0.90 for how fully 300 K excites the phonons, and times 0.98 for the rest: the current favours the states that scatter least, and the bands change within kT of the Fermi level. The rise with temperature and the value at 77 K are by Ziman's formula, which at 77 K lay 10 to 80% above the full Boltzmann equation in our tests.", "The wire is a square one along c, the best of three directions at right angles, whose walls scatter every electron diffusely. Wires in other directions may differ: in our two tests on cubic metals, they gave up to 7% more in NiAl, and about twice as much in ReO₃.", "The mean free path isn't scaled to the converged plasma energy, and its convergence with the mesh for the Fermi surface wasn't checked. With an eighth of the points on the mesh for the Fermi surface, the resistivity comes out 1% lower, and the wire's differs by under 1%. The full mesh's density of states is within 3% of the converged one. The phonons' own mesh wasn't refined. The phonons were calculated directly at none of the wavevectors that would double the primitive cell, so an instability there could be missed."]}, "run_times": {"this_property": ["Our DFT code, r²SCAN single point, 2 runs (5 atoms): 7 s (147 k-points) and 19 s (1,200 k-points) on 4 vCPUs (Intel Xeon).", "Our DFT code, r²SCAN relaxation (5 atoms, 512 k-points, 3 steps): 8 s on 4 vCPUs (Intel Xeon).", "Our DFT code, r²SCAN DFPT electron–phonon coupling with its ground state, Boltzmann resistivity and Eliashberg equations (5 atoms, 9×9×9 k-mesh, 3×3×3 q-mesh, 22×22×22 fine k- and q-mesh): 17 min on 60 vCPUs (Intel Xeon).", "Together these used 17 vCPU-hours."]}}